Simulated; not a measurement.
{"fragment": "NH2NH", "formula": "H3N2", "covered_by": "acac*, 3 in the cell, or 1.9 a nm²", "abbreviations": {"acac": "acetylacetonate, C5H7O2"}, "face": "Rh(111)", "about": "Part of a network of reactions for the thermal atomic layer deposition of Rh on itself. The slab was cut from the crystal at rev-vdW-DF2's lattice (a = 3.811 Å), and is 6.6 Å thick, with its lowest 50% of atoms held. In rev-vdW-DF2's tests of this slab with Cl, CO and an adatom, a finer k-mesh than the energies' moved an energy of adsorption by up to 0.01 eV (0.6%), a wider cell (where the site was the same) by 0.04 eV (2.1%), and more held layers by 0.06 eV (3.0%), where the percentages are of those energies' mean size. The clean slab has no moment in rev-vdW-DF2, but r²SCAN+rVV10 has a magnetic state that is 3 meV an atom lower, which isn't used.", "method": "Plane-wave PAW DFT in our DFT code. rev-vdW-DF2 made the structures and vibrations, from starts that learned potentials proposed, and r²SCAN+rVV10, optB88-vdW and RPBE are single points on those structures. optB88-vdW is close kin to rev-vdW-DF2, so their agreement shows little. RPBE has no dispersion, so it binds large fragments too weakly, to the slab and to each other. A star marks what is adsorbed. Energies are electronic, with no zero-point energy unless they say so. PET-MAD ran with D3 dispersion. The slab is Rh100, with its lowest 50 atoms held, in a cell of 1.57 nm² by 25 Å, with a dipole correction. Its k-mesh is 2×2 shifted for structures and 3×3 for energies, which are extrapolated from a Gaussian smearing of 0.2 eV. Each energy had a search for lower electronic states. rev-vdW-DF2's also tested for a magnet, and the other methods have spin only where it found one. In a bond or a structure the slab's atoms are marked (s) and the layer's (l), and z is from the slab's highest atom under the layer alone. Atoms count as bonded within 1.22 times the sum of their covalent radii plus 0.1 Å, and hollows of different stacking aren't told apart. Wavenumbers are with the slab held still, so by the reduced mass the stretch of a bond to one of its atoms is too low, by up to about half where that atom is much the lighter. The layer is held still too, so the stretch of a heavy atom's bond to one of its light atoms can be several times too low. The layer's copies are spectators, and whatever the equation names is added to them. Every structure has that same count, which stay whole on the slab but are arranged anew, and its energy is taken against the layer alone, as its own search arranged it, which needn't be the lowest way. What is added can squeeze the spectators into the rest of a small cell, which can cost more than on a wide face at this coverage. Only a metal atom that is added, bare or in a complex, may bond to spectators, and not if one of its ligands is their like. Any other bond to one counts as another species, and so as another step. Whether such a layer would form, or last at a process's temperature, isn't tested here.", "the_layer_alone_in_rev-vdW-DF2": {"copies_by_their_bonds": {"C to 1 Rh (×3); O to 1 Rh; O to 2 Rh": 3}}, "known_errors": ["Against 9 binding energies of H, O and small molecules on Ru, Rh and Ir, derived from measurements, the mean absolute error was 0.33 eV (29% of the mean size) in rev-vdW-DF2, 0.49 (43%) in r²SCAN+rVV10, 0.33 (29%) in optB88-vdW and 0.29 (25%) in RPBE. In rev-vdW-DF2, all of them were too strong. RPBE's error is mostly that of NH₃ and two alkanes, which it binds too weakly or not at all. In rev-vdW-DF2, 7 differences between them of over 0.2 eV (0.61 on average) were 25% off, and 100% had the right sign. So rev-vdW-DF2 missed our pass mark (0.2 eV and 25%, with differences under 50% off and 85% right in sign). Trends between faces are barely tested. No measured case had a halogen, a precursor or a large ligand, or was on Mo or a compound.", "That check is of clean faces. Among spectators only two values were checked, water's binding among O on Ru and CO's barrier to burning among O on Rh (with 0.44 of a layer, against the measured 0.5), and the mean absolute error was 0.18 eV (20% of the mean size) in rev-vdW-DF2, 0.33 (37%) in r²SCAN+rVV10, 0.18 (21%) in optB88-vdW and 0.27 (30%) in RPBE. These are too few for a pass.", "A lower arrangement may exist. A fragment that is no step's reactant has seldom had such a start.", "Of 161 random states and tops on covered faces, a search twice as long from another seed found one lower by over 0.1 eV for 29 (18%), by 1.12 eV at most, and only a higher one for 25. It found one for 1 of the 2 that had none.", "In 14 random cases with no spin in the narrower cells, VASP's r²SCAN+rVV10 gave the saddles' heights over their two ends within 0.008 eV of this program's on average (1.0% of their mean size), and 0.04 eV at worst."], "search": "The learned potential PET-MAD relaxed 73 starts, and then 32 changes to the lowest. Another learned potential relaxed the lowest again. DFT relaxed 4 of the proposed structures.", "reaction": "2 NH3(g) → NH2NH* + 1.5 H2(g)", "its_energy_eV": {"covered": {"rev-vdW-DF2": 0.39, "r²SCAN+rVV10": 0.38, "optB88-vdW": 0.38, "RPBE": 1.63, "range": "1.25 eV, 180% of their mean size (0.01 eV without RPBE)", "signs": "agree"}, "clean": {"rev-vdW-DF2": 0.45, "r²SCAN+rVV10": 0.42, "optB88-vdW": 0.47, "RPBE": 1.5}}, "rise_from_the_clean_face_eV": {"rev-vdW-DF2": -0.06, "r²SCAN+rVV10": -0.04, "optB88-vdW": -0.1, "RPBE": 0.12, "range": "0.22 eV, of values near zero (0.06 eV without RPBE)", "signs": "differ, but only by RPBE's"}, "in_rev-vdW-DF2": {"bonded": "N to 2 Rh; N to 1 Rh", "bonded_on_the_clean_face": "N to 2 Rh; N to 1 Rh", "bonds_to_the_slab_Å": {"N1–Rh(s)": [2.05, 2.1], "N3–Rh(s)": [2.12]}, "own_bonds_Å": {"N1–H2": 1.03, "N1–N3": 1.44, "N3–H4": 1.03, "N3–H5": 1.05}, "bader_charge_e": -0.1, "bader_charges_e": {"N1": -0.64, "H2": 0.38, "N3": -0.68, "H4": 0.38, "H5": 0.45}, "work_function_eV": {"the_layer_alone": 4.37, "with_it": 4.05}, "wavenumbers_cm-1": "232 240 361 396 500 663 718 904 1063 1246 1262 1531 3021 3293 3343", "to_the_nearest_spectators_Å": ["H5–O(l) 1.85", "N1–O(l) 3.24", "N1–O(l) 3.94"], "structure_Å": "N1 0.00 0.00 1.44; H2 -0.59 0.28 2.24; N3 1.24 -0.62 1.84; H4 1.08 -1.44 2.45; H5 1.89 0.09 2.24; Rh(s) -0.83 -1.03 -0.12; Rh(s) 0.48 1.26 -0.17; Rh(s) 1.87 -1.08 -0.13; O(l) 2.88 1.63 1.97; O(l) -1.77 2.72 1.56; O(l) -3.70 -1.28 1.92"}, "notes": ["Some of the clean face's values are from a cell of another width."], "run_times": ["a search for a fragment's layers with the learned potential PET-MAD (226 atoms): 5,466 s on 16 vCPUs (AMD EPYC).", "anneals by molecular dynamics, and relaxations with a learned potential, and not DFT (142 atoms): 129 s on one shared H100.", "relaxations with a learned potential, and not DFT, 2 runs (142 to 147 atoms): 2 to 3 s each on one shared H100.", "rev-vdW-DF2 relaxation of a slab in our DFT code, 8 runs (142 to 147 atoms): 173 to 633 s each on 16 vCPUs (AMD EPYC, Intel Xeon).", "a run of our DFT code that needed more memory (142 atoms): 953 s on 16 vCPUs (AMD EPYC).", "rev-vdW-DF2 single point on a slab in our DFT code, with a search for lower electronic states (142 atoms): 484 s on 32 vCPUs (AMD EPYC).", "a search for a fragment's poses with the learned potential PET-MAD (105 atoms): 168 s on 16 vCPUs (AMD EPYC).", "a search for a fragment's poses among spectators with the learned potential PET-MAD (147 atoms): 718 s on 16 vCPUs (AMD EPYC).", "rev-vdW-DF2 single point on a slab in our DFT code, with a search for lower electronic states, 3 runs (142 to 147 atoms): 87 to 3,121 s each on 16 vCPUs (AMD EPYC, Intel Xeon).", "r²SCAN+rVV10 single point on a slab in our DFT code, with a search for lower electronic states, 2 runs (142 to 147 atoms): 402 to 516 s each on 16 vCPUs (AMD EPYC).", "optB88-vdW single point on a slab in our DFT code, with a search for lower electronic states, 2 runs (142 to 147 atoms): 153 to 159 s each on 16 vCPUs (AMD EPYC).", "RPBE single point on a slab in our DFT code, with a search for lower electronic states, 2 runs (142 to 147 atoms): 116 to 143 s each on 16 vCPUs (AMD EPYC).", "rev-vdW-DF2 force constants of an adsorbate by finite differences in our DFT code (147 atoms): 1,218 s on 16 vCPUs (AMD EPYC)."]}